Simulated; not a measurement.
{"material": "amorphous SiO₂/largely crystalline HfO₂ with an oxide layer of 75% B and 25% La", "family": "dipole layers between amorphous silica and largely crystalline hafnia", "design": {"dopant": "B", "codopant": "La", "share": 25}, "added_cations_1e14_per_cm2": {"B": 5.44, "La": 1.81}, "method": "Learned potentials made this structure. NEP89 quenched the two films, and PET-MAD relaxed them, and then, with every mass set to 25 u, melted the middle of the stack at 5000 K, held it at 3200 K for 4.5 ps, cooled it to 1400 K in 9 ps and then to 100 K, and relaxed it. r²SCAN at 500 eV (PAW, Γ point, dipole correction) then relaxed it for up to 12 steps, towards 0.12 eV/Å. Atoms tagged 0 stayed where the potentials put them, and those tagged 2 moved as one body. The undoped stacks' and crystalline oxides' values were calculated beforehand in the DFT code, with the same PAW files. A threshold shift is the vacuum step of a blank, which is the same stack with a layer of HfO₂, less this stack's.", "check_against_measurements": "This method missed its check: for six elements, differences between mean shifts were 0.32 V off, where 0.25 was allowed and predicting no change gives 0.44. That supports a large change's direction, and not its size. The other quantities are unchecked.", "limits": "There is no silicon channel, gate metal or fixed charge, and the layer was put at the interface by hand. The potentials have no explicit long-range electrostatics. PET-MAD's energies favour large dipoles more than r²SCAN's do, so it probably exaggerates differences between layers. The slab's free faces can set its gap. The melt's height is fixed by an assumed volume for each oxide, which the added thickness mostly repeats.", "note": "This is one small glass. Its step scatters from glass to glass by 0.6 to 1.2 V, depending on the layer, so only the mean of many is a prediction. A state's shares are as the DFT code divides it among the atoms, and another division would give other shares.", "zero_of_the_shifts": "The blank only adds HfO₂ to HfO₂, which should shift nothing, yet its vacuum step lies 0.26 ± 0.05 V from that of the stack with no layer, for an unknown cause. So the zero of these shifts is unsure by about that much, and those from the blank were mostly more negative than the measured ones.", "threshold_shift_of_all_cells_V": {"mean": -0.348, "standard_error": 0.078, "cells": 126, "mean_from_the_stack_with_no_layer": -0.085}, "r2SCAN": {"vacuum_step_hafnia_less_silica_eV": -0.163, "slab_gap_eV": 3.979, "highest_filled_state_shares": {"O": 0.96, "Si": 0.0, "Hf": 0.04, "B": 0.0, "La": 0.0}, "lowest_empty_state_shares": {"O": 0.44, "Si": 0.03, "Hf": 0.22, "B": 0.04, "La": 0.27}, "threshold_shift_V": -1.836, "largest_force_left_eV_per_angstrom": 0.112, "dopants": {"B": {"effective_coordination_number": 2.94, "oxygen_bond_angstrom": 1.373, "share_of_its_oxygens_on_Si": 0.12, "share_of_its_oxygens_on_Hf": 0.75}, "La": {"effective_coordination_number": 5.44, "oxygen_bond_angstrom": 2.436, "share_of_its_oxygens_on_Si": 0.14, "share_of_its_oxygens_on_Hf": 0.79}}, "Si_O_Si_bridges": 45, "oxygens_on_one_Si": 6, "O_O_bonds": 0}, "HSE06_on_that_structure": {"vacuum_step_hafnia_less_silica_eV": -0.219, "slab_gap_eV": 5.114}, "structure_from_the_learned_potentials": {"cell_angstrom": [10.5, 10.5, 29.0], "elements": "O O O O Si O O Si O O O Si O O Si O O Si O O O O O O O O O O Si O Si O Si O O Si O Si O O O O Si O Si O O Si O O Si Si Si O O Si O O O O O Si Si O Si Si O Si Si Si O O O O O O O O O O O Hf Hf O Hf Hf O O O O O O O O O O O O O Hf O Hf O Hf O O O Hf O O O O Hf O O O O O Hf O Hf O Hf Hf Hf Hf Hf Hf Hf Hf O O O Hf Hf O O Hf O O O Hf O Hf O B O O O O B B O La O O O B O O B La B O", "tags": "10111101010011110011001101001001100010001001010101010111000000010100100111211111222121211122212122222212121112221111221211211111212212222222111211111111111111111111", "positions_angstrom": [[0.976, 1.972, 9.874], [8.316, 8.392, 5.485], [4.743, 3.938, 11.772], [1.142, 10.176, 12.467], [1.258, 2.811, 13.298], [7.077, 1.537, 12.661], [6.318, 6.711, 5.306], [4.043, 2.471, 11.774], [1.421, 1.264, 5.56], [6.586, 0.506, 10.306], [6.534, 1.057, 5.985], [5.37, 5.598, 5.998], [4.59, 9.384, 10.403], [4.399, 5.039, 9.525], [8.77, 8.542, 11.339], [6.663, 2.964, 16.088], [9.181, 1.003, 5.626], [1.27, 0.757, 8.857], [8.213, 9.796, 12.224], [9.019, 1.232, 10.693], [0.269, 9.429, 5.761], [5.67, 9.144, 5.793], [8.788, 4.907, 12.674], [3.362, 7.444, 9.156], [2.613, 5.385, 7.601], [6.74, 5.281, 10.967], [7.86, 4.992, 8.162], [8.038, 2.604, 7.343], [5.13, 5.268, 10.947], [3.978, 0.631, 5.761], [2.709, 4.539, 6.217], [9.096, 6.084, 10.193], [3.821, 7.974, 10.62], [3.137, 3.019, 6.514], [5.168, 0.045, 8.058], [8.206, 8.943, 8.385], [1.349, 9.909, 9.752], [0.126, 0.5, 6.144], [1.202, 4.577, 5.624], [2.591, 0.856, 7.93], [2.542, 2.768, 12.258], [9.595, 8.329, 7.806], [6.825, 8.054, 6.067], [4.68, 6.801, 11.384], [2.78, 1.459, 6.429], [4.228, 1.55, 10.386], [8.992, 4.563, 5.823], [8.171, 5.769, 11.504], [10.44, 6.802, 5.832], [0.92, 9.901, 16.001], [10.389, 5.257, 6.305], [1.208, 9.205, 11.21], [3.793, 6.082, 8.442], [10.339, 8.335, 11.229], [9.476, 3.638, 9.926], [7.718, 0.684, 11.445], [3.939, 5.173, 5.329], [8.042, 10.459, 7.82], [7.034, 8.044, 7.696], [0.086, 0.824, 7.756], [4.993, 6.322, 7.398], [9.786, 8.22, 6.191], [7.77, 4.099, 6.813], [8.07, 8.797, 9.939], [9.235, 4.966, 9.032], [5.091, 0.28, 9.712], [6.305, 4.276, 6.154], [5.329, 0.082, 6.435], [10.151, 2.4, 10.711], [7.97, 1.132, 6.708], [10.423, 5.112, 7.94], [2.474, 8.224, 11.461], [5.132, 6.458, 17.446], [0.501, 2.024, 18.305], [5.735, 7.098, 23.64], [3.735, 10.466, 14.975], [4.698, 3.736, 20.121], [9.933, 7.043, 14.449], [4.42, 10.496, 19.994], [8.941, 9.127, 15.752], [8.498, 1.846, 21.877], [1.778, 8.843, 23.266], [4.364, 0.094, 22.167], [7.011, 1.806, 19.249], [9.612, 3.596, 22.167], [5.48, 5.441, 19.355], [5.776, 5.341, 21.684], [6.023, 0.033, 14.176], [9.688, 7.017, 19.938], [4.462, 7.063, 20.018], [8.177, 7.092, 23.692], [2.925, 0.094, 23.69], [3.249, 5.344, 21.878], [5.308, 3.932, 17.662], [0.484, 7.096, 23.638], [2.956, 2.252, 19.061], [5.735, 3.594, 23.642], [0.528, 8.842, 21.681], [2.926, 3.594, 23.694], [1.777, 5.344, 23.266], [8.177, 0.093, 23.69], [7.03, 8.843, 23.267], [1.508, 1.635, 14.39], [1.778, 1.842, 23.266], [1.806, 7.348, 19.283], [0.526, 5.344, 21.68], [1.813, 9.92, 19.234], [0.165, 8.836, 19.62], [1.32, 5.007, 18.802], [3.248, 1.845, 21.878], [8.5, 8.843, 21.877], [8.497, 5.345, 21.876], [0.305, 7.754, 16.061], [9.691, 3.574, 19.954], [1.972, 6.599, 17.075], [2.132, 8.035, 14.887], [8.176, 3.595, 23.694], [5.776, 1.836, 21.684], [5.865, 5.22, 16.069], [0.525, 1.835, 21.682], [9.589, 5.034, 14.478], [8.763, 0.438, 17.348], [7.028, 1.842, 23.268], [3.478, 8.759, 19.407], [1.871, 10.134, 14.316], [9.296, 5.37, 18.774], [1.298, 3.121, 19.651], [8.923, 1.695, 18.907], [4.363, 3.595, 22.17], [5.09, 1.839, 19.518], [2.926, 7.094, 23.691], [5.776, 8.842, 21.684], [9.907, 8.83, 17.761], [9.614, 0.095, 22.165], [7.029, 5.344, 23.268], [3.248, 8.844, 21.877], [0.485, 3.596, 23.636], [4.364, 7.096, 22.167], [5.736, 0.095, 23.64], [0.485, 0.094, 23.638], [9.845, 6.086, 16.986], [3.659, 7.412, 16.069], [8.544, 3.391, 17.61], [9.614, 7.095, 22.165], [5.037, 1.587, 17.381], [1.717, 6.276, 18.415], [8.017, 7.312, 12.102], [9.615, 0.054, 20.021], [7.461, 5.941, 15.168], [5.192, 8.583, 15.133], [5.939, 1.104, 13.3], [9.18, 9.738, 16.959], [4.726, 1.603, 12.981], [2.403, 0.79, 17.374], [0.857, 4.207, 14.031], [0.011, 2.591, 12.254], [7.364, 5.579, 18.964], [5.675, 2.727, 17.082], [4.404, 5.831, 15.02], [8.818, 3.385, 15.257], [8.089, 3.203, 16.349], [7.514, 8.123, 14.407], [4.941, 9.882, 14.8], [3.674, 8.937, 17.49]]}, "structure_after_r2SCAN": {"cell_angstrom": [10.5, 10.5, 29.0], "elements": "O O O O Si O O Si O O O Si O O Si O O Si O O O O O O O O O O Si O Si O Si O O Si O Si O O O O Si O Si O O Si O O Si Si Si O O Si O O O O O Si Si O Si Si O Si Si Si O O O O O O O O O O O Hf Hf O Hf Hf O O O O O O O O O O O O O Hf O Hf O Hf O O O Hf O O O O Hf O O O O O Hf O Hf O Hf Hf Hf Hf Hf Hf Hf Hf O O O Hf Hf O O Hf O O O Hf O Hf O B O O O O B B O La O O O B O O B La B O", "tags": "10111101010011110011001101001001100010001001010101010111000000010100100111211111222121211122212122222212121112221111221211211111212212222222111211111111111111111111", "positions_angstrom": [[0.975, 1.978, 9.864], [8.316, 8.392, 5.485], [4.838, 3.966, 11.733], [1.294, 10.314, 12.429], [1.301, 3.028, 13.22], [7.035, 1.719, 12.584], [6.318, 6.711, 5.306], [4.032, 2.556, 11.689], [1.421, 1.264, 5.56], [6.554, 0.554, 10.293], [6.534, 1.057, 5.985], [5.37, 5.598, 5.998], [4.536, 9.433, 10.401], [4.416, 5.057, 9.522], [8.735, 8.662, 11.365], [6.832, 3.228, 16.1], [9.181, 1.003, 5.626], [1.27, 0.757, 8.857], [8.126, 9.907, 12.23], [9.022, 1.269, 10.707], [0.269, 9.429, 5.761], [5.67, 9.144, 5.793], [8.834, 5.061, 12.691], [3.362, 7.458, 9.128], [2.613, 5.385, 7.601], [6.771, 5.385, 10.959], [7.86, 4.992, 8.162], [8.038, 2.604, 7.343], [5.164, 5.324, 10.932], [3.978, 0.631, 5.761], [2.709, 4.539, 6.217], [9.122, 6.113, 10.176], [3.789, 8.002, 10.598], [3.137, 3.019, 6.514], [5.168, 0.045, 8.058], [8.206, 8.943, 8.385], [1.346, 9.91, 9.74], [0.126, 0.5, 6.144], [1.202, 4.577, 5.624], [2.591, 0.856, 7.93], [2.546, 2.966, 12.125], [9.595, 8.329, 7.806], [6.825, 8.054, 6.067], [4.666, 6.843, 11.356], [2.78, 1.459, 6.429], [4.198, 1.614, 10.311], [8.992, 4.563, 5.823], [8.197, 5.88, 11.507], [10.44, 6.802, 5.832], [0.988, 10.212, 15.942], [10.389, 5.257, 6.305], [1.226, 9.272, 11.233], [3.793, 6.082, 8.442], [10.306, 8.496, 11.322], [9.466, 3.638, 9.903], [7.677, 0.798, 11.426], [3.939, 5.173, 5.329], [8.042, 10.459, 7.82], [7.034, 8.044, 7.696], [0.086, 0.824, 7.756], [4.993, 6.322, 7.398], [9.786, 8.22, 6.191], [7.77, 4.099, 6.813], [8.073, 8.847, 9.939], [9.235, 4.966, 9.032], [5.061, 0.317, 9.7], [6.305, 4.276, 6.154], [5.329, 0.082, 6.435], [10.162, 2.431, 10.707], [7.97, 1.132, 6.708], [10.423, 5.112, 7.94], [2.434, 8.211, 11.433], [5.25, 6.726, 17.457], [0.62, 2.335, 18.322], [5.867, 7.442, 23.633], [3.814, 10.731, 15.056], [4.804, 4.085, 20.124], [10.023, 7.333, 14.411], [4.534, 10.848, 19.977], [9.018, 9.402, 15.778], [8.629, 2.19, 21.871], [1.909, 9.187, 23.26], [4.496, 0.439, 22.16], [7.124, 2.177, 19.195], [9.743, 3.94, 22.16], [5.636, 5.77, 19.396], [5.907, 5.685, 21.677], [6.076, 0.293, 14.214], [9.82, 7.341, 19.903], [4.612, 7.393, 20.011], [8.308, 7.436, 23.686], [3.057, 0.438, 23.684], [3.38, 5.689, 21.872], [5.49, 4.176, 17.705], [0.616, 7.44, 23.632], [3.079, 2.611, 19.028], [5.867, 3.938, 23.635], [0.659, 9.186, 21.675], [3.057, 3.938, 23.688], [1.908, 5.688, 23.26], [8.308, 0.438, 23.684], [7.161, 9.187, 23.261], [1.625, 1.894, 14.326], [1.909, 2.186, 23.26], [1.956, 7.661, 19.337], [0.657, 5.689, 21.674], [1.942, 10.232, 19.222], [0.287, 9.162, 19.622], [1.397, 5.339, 18.825], [3.38, 2.189, 21.871], [8.631, 9.187, 21.871], [8.628, 5.689, 21.87], [0.398, 8.045, 16.038], [9.812, 3.896, 19.95], [2.062, 6.923, 17.117], [2.24, 8.309, 14.902], [8.308, 3.94, 23.687], [5.907, 2.18, 21.678], [5.987, 5.467, 16.11], [0.657, 2.179, 21.676], [9.688, 5.314, 14.472], [8.898, 0.753, 17.35], [7.16, 2.186, 23.262], [3.626, 9.087, 19.426], [1.985, 10.392, 14.304], [9.439, 5.678, 18.762], [1.42, 3.426, 19.667], [9.042, 2.008, 18.922], [4.494, 3.939, 22.164], [5.204, 2.191, 19.507], [3.057, 7.438, 23.685], [5.908, 9.186, 21.677], [10.07, 9.158, 17.747], [9.746, 0.439, 22.158], [7.16, 5.688, 23.262], [3.38, 9.188, 21.87], [0.617, 3.94, 23.63], [4.495, 7.44, 22.161], [5.867, 0.439, 23.633], [0.616, 0.438, 23.632], [9.953, 6.365, 16.926], [3.762, 7.655, 16.112], [8.698, 3.714, 17.609], [9.745, 7.439, 22.158], [5.16, 1.858, 17.355], [1.825, 6.604, 18.466], [8.006, 7.417, 12.106], [9.729, 0.374, 20.017], [7.567, 6.182, 15.164], [5.272, 8.838, 15.162], [5.919, 1.27, 13.255], [9.311, 10.05, 16.961], [4.672, 1.643, 12.888], [2.508, 1.089, 17.38], [0.917, 4.451, 13.901], [0.031, 2.699, 12.232], [7.51, 5.898, 18.958], [5.849, 2.977, 17.096], [4.521, 6.065, 15.062], [8.999, 3.652, 15.272], [8.245, 3.49, 16.355], [7.596, 8.374, 14.46], [5.012, 10.14, 14.862], [3.804, 9.195, 17.507]]}, "run_times": ["melt and quench of 2 cells with the learned potential PET-MAD, 64 runs (164 atoms): 2,804 to 8,060 s each on 4 vCPUs (AMD EPYC, Intel Xeon).", "r²SCAN relaxation, 128 runs (164 atoms): 140 to 1,223 s each on 16 vCPUs (AMD EPYC, Intel Xeon).", "HSE06 single point, 4 runs (164 atoms): 433 to 554 s each on 16 vCPUs (AMD EPYC)."]}